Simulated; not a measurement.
{"what": "The passage of one V atom through monolayer 1H-MoTe₂ with no defect.", "series": ["Metals through monolayer 1H-MoTe₂ with no defect (the metal changes)", "V through openings in monolayer 1H-MoTe₂ (the opening changes)", "V through sheets with no defect (the sheet changes)"], "method": "Plane-wave PAW DFT in our DFT code, with a smooth cutoff about 450 eV, Gaussian smearing of 0.01 eV, a dipole correction and a search for lower electronic states at each minimum and top. Structures, and every value that names no other method, are from r²SCAN+rVV10 on Γ alone, at its own lattice constant. The values of HSE06+rVV10, rev-vdW-DF2, RPBE are single points at those structures, and not their own minima or saddles. HSE06's rVV10 has our DFT code's own fitted damping. RPBE has no dispersion. Each value under energies includes the change that r²SCAN+rVV10 gave on a Γ-centred 3×3 k-mesh. The periodic cell is neutral, with one guest, and the sheet free-standing, with no substrate, metal film or field. Energies are static, with no zero-point or thermal terms, and with collinear spin and no spin–orbit coupling.", "search": "The learned potential PET-MAD-S 1.6 proposed the structures: it dropped the atom on up to ten spots of each face (or of one, where they're alike) and put it at 16 random places in the sheet, all within 2.6 Å of the cell's middle, and relaxed 9 ways through, of which 1 had its minima relaxed in DFT. The minima and tops given here were then relaxed in r²SCAN+rVV10, with every atom free and the cell fixed, the tops by a climbing elastic band. The atom was also dropped on any of the usual sites that those lacked in r²SCAN+rVV10 itself. The path is the lowest over all those hops, which may be joined through copies by symmetry. Hops that looked far lower than the highest weren't climbed. No path was tried on which the atom stays behind in place of one of the sheet's, so a lower route may exist.", "lab_check": "The barriers are unchecked, as we found no measured one for a metal's passage through a known opening. Against related measurements, mostly on supported sheets or bulk crystals, r²SCAN+rVV10 missed two of our marks. Taking a top under the free atom's energy plus 0.3 eV as passable, it gave 4 of 5 reported outcomes (3 of them inferred with DFT's help), but not the only one that was blocked, Au at bilayer silica. For K on graphene it gave a binding 46% (0.46 eV) stronger, and a height just over 7% lower, than those on graphite, against marks of 25% and 7%. It met our marks on 6 bond lengths in graphene's holes (1.2% off on average; 4 are EXAFS fits of N-doped carbon powders) and on adatoms' sites and magnetism (5 of 6 right, but not Co's site).", "known_errors": "The search can miss a lower path or minimum. A second one, with other random starts and twice the effort, moved 5 of 58 random cases' barriers by over 0.1 eV: one down by 0.4 eV (53%), and four up by 8 to 14%. Another learned potential led DFT to a barrier over 0.1 eV lower in 2 of 27 (by 4 to 5%), and to such a deeper minimum in 1 of 28 (by 7% of its binding). Cells about twice as large moved 10 barriers by 0.05 eV on average (1.5% of their mean, but 45% of the smallest), and their binding energies by up to 7%, though the cases that depend most on the k-mesh weren't among them. In 4 cases VASP, on the same structures, differed by up to 0.02 eV in the barrier (at most 8%) and up to 0.13 eV in the binding energy (29% of that one).", "definitions": "A minimum counts if the guest has pulled none of the sheet's atoms from its place, or else only where no other was found. A landing is the lowest such one that an atom dropped from that side relaxed into, which can lie within the sheet, or at which the proposed paths stopped at over 2.3 Å from the middle on that side, if the way from there has the same top. A barrier is the path's top over that landing, so it leaves out the energy to get away again afterwards. The binding energy is the free atom's and the empty sheet's, less that of the deepest minimum that counts, which needn't lie on the path. A height is over the sheet's middle plane, as that lies about the atom. The solid metal is bcc V.", "empty_sheet": {"cell": "Mo21Te42", "unstrained_lattice_constant_A": 3.54, "faces_are_alike": true, "widest_straight_channel_radius_to_the_nuclei_A": 2.04, "cell_moment_muB": {"r²SCAN+rVV10": 0.0, "HSE06+rVV10": 0.0, "rev-vdW-DF2": 0.0, "RPBE": 0.0}, "highest_filled_and_lowest_empty_level_from_the_upper_vacuum_eV": {"r²SCAN+rVV10": [-5.07, -3.9], "HSE06+rVV10": [-5.31, -3.77]}}, "free_atom_moment_muB": {"r²SCAN+rVV10": 5.0, "HSE06+rVV10": 5.0, "rev-vdW-DF2": 5.0, "RPBE": 5.0}, "outcome": "A trap lies on the path, out of which the atom has to climb about 2.6 eV in r²SCAN+rVV10, more than the barrier from above. In r²SCAN+rVV10 the cell's moment is 5 μB at the upper landing and 3 at the top, so the barrier assumes that the spin changes freely on the way.", "energies": {"barrier_from_above_eV": {"r²SCAN+rVV10": 1.0, "HSE06+rVV10": 1.0, "rev-vdW-DF2": 0.87, "RPBE": 0.93}, "binding_energy_eV": {"r²SCAN+rVV10": 4.04, "HSE06+rVV10": 3.89, "rev-vdW-DF2": 4.52, "RPBE": 3.63}, "top_over_the_free_atom_eV": {"r²SCAN+rVV10": -0.85, "HSE06+rVV10": -0.64, "rev-vdW-DF2": -1.14, "RPBE": -0.54}, "top_over_the_deepest_minimum_eV": {"r²SCAN+rVV10": 3.19, "HSE06+rVV10": 3.24, "rev-vdW-DF2": 3.38, "RPBE": 3.1}, "deepest_minimum_over_the_solid_metal_eV": {"r²SCAN+rVV10": 0.87}, "top_over_the_solid_metal_eV": {"r²SCAN+rVV10": 4.06}}, "agreement": {"barrier_from_above": "The 4 functionals span 0.13 eV (13% of r²SCAN+rVV10's value), and agree on the sign.", "binding_energy": "The 4 functionals span 0.89 eV (22% of r²SCAN+rVV10's value), and agree on the sign.", "top_over_the_free_atom": "The 4 functionals span 0.60 eV (71% of r²SCAN+rVV10's value), and agree on the sign."}, "landing_from_above": {"height_A": 3.15, "nearest_neighbours_A": {"Te": [2.6, 2.6, 2.6], "Mo": [3.12]}, "guest_hirshfeld_moment_muB": 3.37, "guest_bader_charge_e": 0.77, "largest_move_of_a_sheet_atom_A": 0.16, "cell_moment_muB": {"r²SCAN+rVV10": 5.0, "HSE06+rVV10": 5.0, "rev-vdW-DF2": 5.0, "RPBE": 5.0}, "highest_filled_and_lowest_empty_level_from_the_upper_vacuum_eV": {"r²SCAN+rVV10": [-4.05, -3.62], "HSE06+rVV10": [-4.15, -3.51]}}, "deepest_minimum": {"height_A": 0.0, "nearest_neighbours_A": {"Mo": [2.43, 2.43, 2.43], "Te": [2.7, 2.7, 2.7, 2.7, 2.7, 2.7]}, "guest_hirshfeld_moment_muB": 0.45, "guest_bader_charge_e": 0.92, "largest_move_of_a_sheet_atom_A": 0.39, "cell_moment_muB": {"r²SCAN+rVV10": 1.0, "HSE06+rVV10": 1.0, "rev-vdW-DF2": 1.0, "RPBE": 1.0}, "highest_filled_and_lowest_empty_level_from_the_upper_vacuum_eV": {"r²SCAN+rVV10": [-4.24, -3.91], "HSE06+rVV10": [-4.57, -3.83]}}, "top_of_the_path": {"height_A": 2.39, "nearest_neighbours_A": {"Te": [2.49, 2.59, 2.6], "Mo": [2.57]}, "guest_hirshfeld_moment_muB": 2.56, "guest_bader_charge_e": 0.85, "sheet_bonds_opened": ["Mo–Te from 2.72 to 3.93 Å"], "largest_move_of_a_sheet_atom_A": 0.97, "cell_moment_muB": {"r²SCAN+rVV10": 3.0, "HSE06+rVV10": 3.0, "rev-vdW-DF2": 3.0, "RPBE": 3.0}, "highest_filled_and_lowest_empty_level_from_the_upper_vacuum_eV": {"r²SCAN+rVV10": [-4.47, -3.95], "HSE06+rVV10": [-4.93, -3.82]}, "energy_of_bending_the_sheet_alone_eV": 2.62}, "path": {"about": "From above to below, in r²SCAN+rVV10, without the finer mesh. Energies count from the landing from above, and the images' include the smearing's entropy.", "steps": [{"minimum_eV": 0.0, "height_A": 3.15, "nearest_neighbours_A": {"Te": [2.6, 2.6, 2.6], "Mo": [3.12]}}, {"hop": "climbed", "top_eV": 0.98, "images_height_A": [3.15, 2.9, 2.39, 1.7, 1.08, 0.77, 0.34, 0.0], "images_eV": [0.0, 0.53, 0.98, 0.9, 0.33, -0.58, -1.37, -1.64], "images_cell_moment_muB": [5.0, 5.0, 3.0, 3.0, 1.0, 1.0, 1.0, 1.0]}, {"minimum_eV": -1.64, "height_A": 0.0, "nearest_neighbours_A": {"Mo": [2.44, 3.1, 3.12], "Te": [2.56, 2.56, 3.01, 3.01, 3.02, 3.02]}}, {"hop": "a copy of another by symmetry", "top_eV": 0.98, "images_height_A": [-0.0, -0.34, -0.77, -1.08, -1.7, -2.39, -2.9, -3.15], "images_eV": [-1.64, -1.37, -0.58, 0.33, 0.9, 0.98, 0.53, 0.0], "images_cell_moment_muB": [1.0, 1.0, 1.0, 1.0, 3.0, 3.0, 5.0, 5.0]}, {"minimum_eV": 0.0, "height_A": -3.15, "nearest_neighbours_A": {"Te": [2.6, 2.6, 2.6], "Mo": [3.12]}}]}, "structures": {"about": "Cartesian positions in Å, from r²SCAN+rVV10, of the guest and of 24 of the sheet's atoms about its way.", "cell": [[15.928, 3.065, 0.0], [-10.619, 12.261, 0.0], [0.0, 0.0, 18.0]], "empty": ["Mo 0.00 2.04 0.00", "Te 1.77 1.02 1.80", "Te 1.77 1.02 -1.80", "Te 0.00 4.09 1.80", "Te 0.00 4.09 -1.80", "Mo 3.54 2.04 0.00", "Mo -3.54 -4.09 0.00", "Te -1.77 -5.11 1.80", "Te -1.77 -5.11 -1.80", "Mo -5.31 -1.02 0.00", "Te -3.54 -2.04 1.80", "Te -3.54 -2.04 -1.80", "Te -5.31 1.02 1.80", "Te -5.31 1.02 -1.80", "Mo 0.00 -4.09 0.00", "Mo -1.77 -1.02 0.00", "Te 0.00 -2.04 1.80", "Te 0.00 -2.04 -1.80", "Mo -3.54 2.04 0.00", "Te -1.77 1.02 1.80", "Te -1.77 1.02 -1.80", "Mo 1.77 -1.02 0.00", "Te 3.54 -2.04 1.80", "Te 3.54 -2.04 -1.80"], "landing_from_above": ["V -1.77 -1.02 3.25", "Mo 0.05 2.07 0.01", "Te 1.79 1.04 1.82", "Te 1.77 1.02 -1.81", "Te 0.02 4.12 1.79", "Te 0.00 4.08 -1.81", "Mo 3.54 2.04 -0.01", "Mo -3.53 -4.14 0.01", "Te -1.77 -5.14 1.82", "Te -1.77 -5.11 -1.81", "Mo -5.35 -0.99 0.01", "Te -3.67 -2.12 1.85", "Te -3.51 -2.03 -1.71", "Te -5.33 1.03 1.82", "Te -5.31 1.02 -1.81", "Mo 0.00 -4.14 0.01", "Mo -1.77 -1.02 0.14", "Te 0.13 -2.12 1.85", "Te -0.03 -2.03 -1.71", "Mo -3.59 2.06 0.01", "Te -1.77 1.17 1.85", "Te -1.77 0.99 -1.71", "Mo 1.81 -0.99 0.01", "Te 3.58 -2.04 1.79", "Te 3.54 -2.04 -1.81"], "deepest_minimum": ["V 0.00 0.00 0.00", "Mo 0.00 2.43 0.00", "Te 1.79 1.04 1.74", "Te 1.79 1.04 -1.74", "Te 0.00 4.25 1.92", "Te 0.00 4.25 -1.92", "Mo 3.59 2.08 0.00", "Mo -3.59 -4.08 0.00", "Te -1.78 -5.09 1.80", "Te -1.78 -5.09 -1.80", "Mo -5.33 -1.07 0.00", "Te -3.68 -2.12 1.92", "Te -3.68 -2.12 -1.92", "Te -5.33 1.00 1.79", "Te -5.33 1.00 -1.79", "Mo 0.01 -4.15 0.00", "Mo -2.10 -1.22 0.00", "Te 0.01 -2.07 1.74", "Te 0.01 -2.07 -1.74", "Mo -3.60 2.07 0.00", "Te -1.79 1.03 1.74", "Te -1.79 1.03 -1.74", "Mo 2.11 -1.21 0.00", "Te 3.68 -2.13 1.92", "Te 3.68 -2.13 -1.92"], "top_of_the_path": ["V -1.76 -0.67 2.54", "Mo 0.02 2.12 0.19", "Te 1.80 1.01 1.87", "Te 1.68 1.05 -1.70", "Te 0.08 4.29 1.83", "Te -0.02 4.04 -1.74", "Mo 3.53 2.03 0.02", "Mo -3.56 -4.16 -0.06", "Te -1.76 -5.15 1.73", "Te -1.77 -5.11 -1.87", "Mo -5.34 -1.03 0.05", "Te -3.70 -2.23 1.83", "Te -3.59 -2.07 -1.80", "Te -5.35 1.01 1.87", "Te -5.22 1.03 -1.71", "Mo 0.03 -4.15 -0.07", "Mo -1.76 -1.37 0.07", "Te 0.20 -2.24 1.87", "Te 0.05 -2.07 -1.81", "Mo -3.57 2.13 0.18", "Te -1.79 1.81 2.36", "Te -1.77 0.91 -1.44", "Mo 1.80 -1.02 0.04", "Te 3.60 -2.07 1.77", "Te 3.52 -2.01 -1.81"]}, "run_times": ["relaxation with r²SCAN+rVV10 in our DFT code (3 atoms): 9 s on 8 vCPUs (AMD EPYC).", "starting structures, relaxed by the learned potential PET-MAD-S 1.6 (63 atoms): 33 s on 4 vCPUs (AMD EPYC).", "r²SCAN+rVV10 relaxations in our DFT code, with searches for lower electronic states, 8 runs (63 to 64 atoms): 117 to 543 s each on 16 vCPUs (AMD EPYC).", "a search for resting places and paths, by the learned potential PET-MAD-S 1.6 (64 atoms): 521 s on 8 vCPUs (Intel Xeon).", "r²SCAN+rVV10 climbing elastic band in our DFT code, with a search for lower electronic states at its top (64 atoms): 2,284 s on 16 vCPUs (AMD EPYC).", "single points in our DFT code, with searches for lower electronic states, by r²SCAN+rVV10, rev-vdW-DF2, RPBE, 5 runs (1 to 64 atoms): 73 to 746 s each on 16 vCPUs (AMD EPYC).", "HSE06+rVV10 single point in our DFT code, started from r²SCAN+rVV10's, with searches for lower electronic states, 5 runs (1 to 64 atoms): 24 to 129 s each on one H200.", "single points in our DFT code, with searches for lower electronic states, by r²SCAN+rVV10 (63 atoms): 192 s on 16 vCPUs (AMD EPYC).", "r²SCAN+rVV10 relaxation of the solid metal in our DFT code (1 atoms): 11 s on 8 vCPUs (AMD EPYC)."]}